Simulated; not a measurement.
{"formula": "C25H27N3O4", "space_group": "P1", "property": "Bader charges", "method": {"name": "r²SCAN+rVV10, with Bader's analysis of the density", "program": "our DFT code", "known_error": "In our tests on over 100 crystals, our DFT code's and VASP's mean charges of an element differed by 0.01 e in the median, and by about 0.3 e at most, in perchlorates, where our DFT code's match a calculation with all the electrons."}, "notes": ["Sites are numbered by element in the order of the structure's list, and are given only where an element's atoms differ by 0.05 e or more.", "A Bader charge is not an oxidation state: in a salt it's usually smaller, and in an alloy it also counts how the atoms share the space.", "Our own script averages the atoms' charges, and gives any maximum of the density on a bond between two like atoms of a non-metal or metalloid to those atoms.", "The remaining notes are on the crystal's structure and ground state.", "In a crystal of molecules, the gap in r²SCAN+rVV10 was typically 35 to 45% narrower than by G₀W₀ in our tests."], "structure": {"cell": {"a": 5.416, "b": 9.976, "c": 10.288, "alpha": 97.84, "beta": 100.97, "gamma": 89.32}, "sites": [["C", "1a", 0, 0, 0], ["C", "1a", -0.0058, 0.2642, 0.7664], ["C", "1a", 0.0046, 0.0361, 0.1502], ["C", "1a", 0.0135, 0.5194, 0.1194], ["C", "1a", 0.066, 0.1534, 0.8315], ["C", "1a", 0.0838, 0.6793, 0.973], ["C", "1a", 0.1318, 0.219, 0.3443], ["C", "1a", 0.1497, 0.5625, 0.0304], ["C", "1a", 0.1338, 0.9291, 0.4997], ["C", "1a", 0.174, 0.1522, 0.222], ["C", "1a", 0.18, 0.6777, 0.511], ["C", "1a", 0.2902, 0.3235, 0.4152], ["C", "1a", 0.3053, 0.8076, 0.4936], ["C", "1a", 0.3778, 0.1942, 0.1724], ["C", "1a", 0.4061, 0.7908, 0.3643], ["C", "1a", 0.4944, 0.364, 0.3648], ["C", "1a", 0.5364, 0.2989, 0.2429], ["C", "1a", 0.529, 0.8508, 0.7251], ["C", "1a", 0.6554, 0.2926, 0.8882], ["C", "1a", 0.745, 0.7123, 0.0945], ["C", "1a", 0.7859, 0.3348, 0.797], ["C", "1a", 0.8061, 0.8831, 0.9441], ["C", "1a", 0.81, 0.5946, 0.1507], ["C", "1a", 0.8803, 0.7554, 0.0051], ["C", "1a", 0.9293, 0.1185, 0.9247], ["H", "1a", -0.016, 0.9166, 0.4111], ["H", "1a", 0.0608, 0.9455, 0.1971], ["H", "1a", 0.0287, 0.6492, 0.4253], ["H", "1a", 0.0669, 0.4283, 0.1638], ["H", "1a", 0.0469, 0.9394, 0.5875], ["H", "1a", 0.0958, 0.2972, 0.6951], ["H", "1a", 0.1019, 0.6879, 0.6017], ["H", "1a", 0.1837, 0.9641, 0.9816], ["H", "1a", 0.1915, 0.7109, 0.9032], ["H", "1a", 0.2259, 0.0931, 0.8118], ["H", "1a", 0.2512, 0.3751, 0.5089], ["H", "1a", 0.2395, 0.0215, 0.4993], ["H", "1a", 0.3103, 0.5057, 0.0061], ["H", "1a", 0.2539, 0.7609, 0.2794], ["H", "1a", 0.3171, 0.597, 0.5153], ["H", "1a", 0.4184, 0.1462, 0.0779], ["H", "1a", 0.492, 0.8854, 0.351], ["H", "1a", 0.4916, 0.347, 0.9116], ["H", "1a", 0.548, 0.7122, 0.3666], ["H", "1a", 0.6187, 0.4453, 0.4204], ["H", "1a", 0.5851, 0.7703, 0.1189], ["H", "1a", 0.626, 0.9167, 0.969], ["H", "1a", 0.6945, 0.3277, 0.2016], ["H", "1a", 0.6996, 0.5616, 0.2183], ["H", "1a", 0.8127, 0.0574, 0.1654], ["H", "1a", 0.9136, 0.843, 0.7535], ["H", "1a", 0.9717, 0.1891, 0.3836], ["O", "1a", 0.3366, 0.8619, 0.7723], ["O", "1a", 0.516, 0.5124, 0.7643], ["O", "1a", 0.5382, 0.8329, 0.5949], ["O", "1a", 0.8311, 0.4942, 0.6609], ["N", "1a", 0.7054, 0.4558, 0.7364], ["N", "1a", 0.7254, 0.1864, 0.9504], ["N", "1a", 0.7645, 0.8599, 0.7995]], "relaxed_in": "r²SCAN+rVV10", "starting_structure": "a measured one from the Crystallography Open Database"}, "values": {"mean_charges_e": {"C": 0.16, "H": 0.06, "O": -0.85, "N": -0.73}, "charges_of_unlike_sites_e": {"C1": 0.04, "C2": 0.0, "C3": 0.01, "C4": -0.05, "C5": -0.01, "C6": -0.06, "C7": -0.05, "C8": -0.04, "C9": -0.02, "C10": -0.03, "C11": -0.01, "C12": -0.05, "C13": 0.46, "C14": -0.07, "C15": -0.01, "C16": -0.05, "C17": -0.05, "C18": 2.17, "C19": 0.64, "C20": -0.05, "C21": 0.23, "C22": 0.42, "C23": -0.05, "C24": -0.03, "C25": 0.57, "H1": 0.01, "H2": 0.03, "H3": 0.01, "H4": 0.06, "H5": 0.03, "H6": 0.11, "H7": 0.05, "H8": 0.04, "H9": 0.09, "H10": 0.11, "H11": 0.04, "H12": 0.02, "H13": 0.04, "H14": 0.03, "H15": 0.02, "H16": 0.07, "H17": 0.01, "H18": 0.1, "H19": 0.02, "H20": 0.06, "H21": 0.04, "H22": 0.06, "H23": 0.05, "H24": 0.04, "H25": 0.03, "H26": 0.47, "H27": 0.04, "O1": -1.28, "O2": -0.48, "O3": -1.15, "O4": -0.48, "N1": 0.37, "N2": -1.29, "N3": -1.28}, "mean_basin_volumes_Å3": {"C": 9.7, "H": 6.4, "O": 16.7, "N": 11.8}}, "ground_state": {"method": "r²SCAN+rVV10", "program": "our DFT code", "energy_above_hull_meV_per_atom": 216, "magnetic_order": "none"}, "notes_on_the_results": {"notes": ["The basins leave out 4% of the cell, where the density is under 0.001 electrons per bohr³."]}, "run_times": {"this_property": ["Our DFT code, r²SCAN+rVV10 single point with Bader charges (59 atoms, 72 k-points): 41 s on 16 vCPUs (AMD EPYC)."]}}